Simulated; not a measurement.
{"formula": "Ni2GaGe2", "space_group": "Pmmn", "property": "plasma frequency and Fermi velocity", "method": {"name": "r²SCAN", "program": "The DFT code and BoltzTraP2 26.3.1", "known_error": "In our tests on 28 metals, its plasma frequencies missed the measured ones by 13% in the median and were mostly too high, most of all in the magnets Fe and FeSn, at 1.7 and 2.6 times the measured."}, "notes": ["BoltzTraP2 interpolated the bands from 1656 irreducible k-points. The sums over the Fermi surface are at 300 K, without spin–orbit coupling. The plasma frequency is Drude's, unscreened. All electrons are taken to have one mean free path λ, which isn't calculated. Correlations that make electrons heavier are left out."], "structure": {"origin_choice": 2, "cell": {"a": 4.045, "b": 4.116, "c": 8.364}, "sites": [["Ni", "2a", 0.25, 0.25, 0.0046], ["Ni", "2a", 0.25, 0.25, 0.338], ["Ga", "2b", 0.25, 0.75, 0.1754], ["Ge", "2b", 0.25, 0.75, 0.4961], ["Ge", "2b", 0.25, 0.75, 0.8304]], "relaxed_in": "r²SCAN", "starting_structure": "a calculated one from the Alexandria database"}, "values": {"plasma_frequency_eV": 5.05, "rms_fermi_velocity_1e5_m_per_s": 6.78, "resistivity_times_mean_free_path_1e-16_ohm_m2": 14.1, "lowest_plasma_frequency_eV": 3.72, "highest_plasma_frequency_eV": 5.6, "resistivity_times_mean_free_path_along_best_axis_1e-16_ohm_m2": 11.5, "resistivity_times_mean_free_path_along_worst_axis_1e-16_ohm_m2": 24.4}, "ground_state": {"method": "r²SCAN", "program": "dft", "energy_above_hull_meV_per_atom": 100, "magnetic_order": "none"}, "notes_on_the_results": {"notes": ["The plasma frequency is 5.60 eV along b, 5.59 along a and 3.72 along c, with a root mean square of 5.05. On their own k-mesh, these sums have 0.30 states per eV and atom at the Fermi level.", "The resistivity times λ is 11.5 × 10⁻¹⁶ Ω m² along b, 11.9 along a and 24.4 along c, with a harmonic mean of 14.1."]}, "run_times": {"this_property": ["r²SCAN single point with band energies, 8 runs (10 atoms, 320 k-points): from 10 s (bands at 107 k-points) to 23 s (bands at 320 k-points) on 16 vCPUs, summing to 2.4 min.", "BoltzTraP2, band interpolation and Boltzmann transport, 4 runs (10 atoms, 6 bands): from 6 s (107 irreducible k-points) to 21 s (1,656 irreducible k-points) on 4 vCPUs (AMD EPYC), summing to 46 s.", "Together these used 41 vCPU-minutes."]}}